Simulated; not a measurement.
{"formula": "AgTaWO6", "space_group": "R3", "property": "infrared spectrum", "method": {"name": "r²SCAN, from the harmonic vibrations at Γ and the Born charges", "program": "dft", "known_error": "In our tests of r²SCAN on 200 measured infrared and Raman lines of 41 crystals, half of the frequencies were within 1.6% and nine in ten within 7%, soft ones worst, but no intensity was compared with a measurement."}, "notes": ["By symmetry, the optical modes are 8A + 8E, seen in both Raman and infrared spectra.", "Only a few kinds of bond are examined in naming a mode's motion, so it may also stretch others.", "The lines are at their harmonic, transverse frequencies. Stability away from Γ wasn't calculated. Intensities are areas, averaged over directions and for a mole of the formula as it's written. A relative one has the largest as 100. Brackets give the direction of the field that is absorbed. Only the main shares of the kinetic energy are given.", "The values leave out spin–orbit coupling.", "The remaining notes are on the crystal's structure and ground state.", "r²SCAN puts Cu's and Ag's filled d levels too high, so such a compound's gap is typically 0.8 to 1.5 eV too narrow, and can close.", "With spin–orbit coupling a gap in r²SCAN is usually too narrow, so it needn't be nearer the real one than the gap without."], "caution": "Some of these results are doubtful; see the notes after them.", "values": {"infrared_active_lines": 16, "strongest_line_cm-1": 574, "its_intensity_km_per_mol": 5721, "total_intensity_km_per_mol": 19491, "highest_polar_longitudinal_frequency_cm-1": 998, "lines": [{"frequency_cm-1": 63, "symmetry": "E (⊥ c)", "relative_intensity": 8, "raman_active": true, "kinetic_energy": "O 87%"}, {"frequency_cm-1": 83, "symmetry": "A (∥ c)", "relative_intensity": 0, "raman_active": true, "kinetic_energy": "Ag 80%"}, {"frequency_cm-1": 104, "symmetry": "E (⊥ c)", "relative_intensity": 0, "raman_active": true, "kinetic_energy": "Ag 74%"}, {"frequency_cm-1": 158, "symmetry": "A (∥ c)", "relative_intensity": 4, "raman_active": true, "kinetic_energy": "O 99%"}, {"frequency_cm-1": 193, "symmetry": "E (⊥ c)", "relative_intensity": 82, "raman_active": true, "kinetic_energy": "O 66%, Ta 19%"}, {"frequency_cm-1": 209, "symmetry": "A (∥ c)", "relative_intensity": 33, "raman_active": true, "kinetic_energy": "O 67%, Ta 32%"}, {"frequency_cm-1": 240, "symmetry": "E (⊥ c)", "relative_intensity": 21, "raman_active": true, "kinetic_energy": "O 62%, W 22%, Ta 16%"}, {"frequency_cm-1": 246, "symmetry": "A (∥ c)", "relative_intensity": 7, "raman_active": true, "kinetic_energy": "O 72%, W 23%"}, {"frequency_cm-1": 274, "symmetry": "E (⊥ c)", "relative_intensity": 16, "raman_active": true, "kinetic_energy": "O 70%, W 17%"}, {"frequency_cm-1": 289, "symmetry": "A (∥ c)", "relative_intensity": 2, "raman_active": true, "kinetic_energy": "O 44%, W 34%, Ta 22%"}, {"frequency_cm-1": 423, "symmetry": "A (∥ c)", "relative_intensity": 0, "raman_active": true, "kinetic_energy": "O 100%"}, {"frequency_cm-1": 433, "symmetry": "E (⊥ c)", "relative_intensity": 0, "raman_active": true, "kinetic_energy": "O 100%"}, {"frequency_cm-1": 574, "symmetry": "E (⊥ c)", "relative_intensity": 100, "raman_active": true, "kinetic_energy": "O 99%", "motion": "stretches Ta–O and W–O"}, {"frequency_cm-1": 630, "symmetry": "A (∥ c)", "relative_intensity": 51, "raman_active": true, "kinetic_energy": "O 99%", "motion": "stretches W–O and Ta–O"}, {"frequency_cm-1": 681, "symmetry": "E (⊥ c)", "relative_intensity": 13, "raman_active": true, "kinetic_energy": "O 94%", "motion": "stretches W–O and Ta–O"}, {"frequency_cm-1": 998, "symmetry": "A (∥ c)", "relative_intensity": 0, "raman_active": true, "kinetic_energy": "O 100%", "motion": "stretches W–O and Ta–O"}]}, "structure": {"cell": {"a": 5.444, "c": 13.562}, "sites": [["Ag", "3a", 0, 0, 0], ["Ta", "3a", 0, 0, 0.2574], ["W", "3a", 0, 0, 0.7561], ["O", "9b", 0.0035, 0.462, 0.4923], ["O", "9b", 0.1174, 0.777, 0.329]], "relaxed_in": "r²SCAN", "starting_structure": "a calculated one, made by putting other elements into a structure from the Materials Project or the Crystallography Open Database and relaxing it with the learned potential PET-OMat"}, "ground_state": {"method": "r²SCAN", "program": "dft", "energy_above_hull_meV_per_atom": 26, "magnetic_order": "none"}, "notes_on_the_results": {"notes": ["The second strongest line, at 193 cm⁻¹, is 82% as strong as the strongest, so a small error could make them change places.", "The Born charges, as means over directions and each element's atoms, are 1.38 for Ag, 8.47 for Ta, 8.97 for W and −3.14 for O. A line's dipole needn't follow from the mean Born charges, since their principal values run from −6.61 to −1.20 for O."]}, "run_times": {"this_property": ["r²SCAN DFPT Γ-point phonons, permittivity and Born charges with their ground state (9 atoms, 5×5×5 k-mesh, further k-points of its own for the field's response): 28 s on 16 vCPUs (AMD EPYC).", "r²SCAN DFPT Γ-point phonons with their ground state (9 atoms, 8×8×8 k-mesh): 46 s on 16 vCPUs (AMD EPYC).", "Together these used 20 vCPU-minutes."]}}